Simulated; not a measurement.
{"formula": "Ca3Pt8As", "space_group": "R3m", "property": "Bader charges", "method": {"name": "r²SCAN, with Bader's analysis of the density", "program": "our DFT code", "known_error": "In our tests on over 100 crystals, our DFT code's and VASP's mean charges of an element differed by 0.01 e in the median, and by about 0.3 e at most, in perchlorates, where our DFT code's match a calculation with all the electrons."}, "notes": ["Sites are numbered by element in the order of the structure's list, and are given only where an element's atoms differ by 0.05 e or more.", "A Bader charge is not an oxidation state: in a salt it's usually smaller, and in an alloy it also counts how the atoms share the space.", "Our own script averages the atoms' charges, and gives any maximum of the density on a bond between two like atoms of a non-metal or metalloid to those atoms.", "Electrons between the atoms, as in an electride, count as an atom's unless the density has a maximum there.", "The values leave out spin–orbit coupling."], "values": {"mean_charges_e": {"Ca": 1.44, "Pt": -0.55, "As": 0.1}, "charges_of_unlike_sites_e": {"Pt1": -0.43, "Pt2": -0.59, "Pt3": -0.6, "Pt4": -0.53}, "mean_basin_volumes_Å3": {"Ca": 12.8, "Pt": 21.0, "As": 19.9}}, "structure": {"cell": {"a": 5.431, "c": 26.601}, "sites": [["Ca", "3a", 0, 0, 0], ["Ca", "3a", 0, 0, 0.133], ["Ca", "3a", 0, 0, 0.5221], ["Pt", "3a", 0, 0, 0.3175], ["Pt", "3a", 0, 0, 0.8218], ["Pt", "9b", 0.1615, 0.8385, 0.4061], ["Pt", "9b", 0.1673, 0.8327, 0.9026], ["As", "3a", 0, 0, 0.6704]], "relaxed_in": "r²SCAN", "starting_structure": "a calculated one from the Alexandria database"}, "ground_state": {"method": "r²SCAN", "program": "our DFT code", "energy_above_hull_meV_per_atom": 65, "magnetic_order": "none"}, "run_times": {"this_property": ["Our DFT code, r²SCAN single point with Bader charges (12 atoms, 500 k-points): 67 s on 4 vCPUs (Intel Xeon)."]}}